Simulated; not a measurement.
{"material": "Zr₂Pd on c-BN(001)", "family": "contacts to nitride semiconductors", "design": {"semiconductor": "c-BN", "face": "(001)", "contact": "Zr2Pd"}, "name": "Zr₂Pd on c-BN(001)", "semiconductor": "c-BN", "semiconductor_face": "(001)", "contact": "Zr2Pd", "contact_structure": "relaxed from COD 1522408", "contact_space_group": "I4/mmm", "spin": "none, so any magnetic order is left out", "terminating_element": null, "segregated_element": null, "method": "Periodic cells of alternating semiconductor and contact, each with two interfaces and its own orientation of the contact, which takes the strain. The learned potential PET-MAD chose each cell's endings and arrangement. Our DFT code then relaxed all but the semiconductor's middle in r²SCAN (PAW, 480 eV). A barrier joins r²SCAN's Fermi level to the bulk's HSE06 band edges through the electrostatic potential in that middle, with spin–orbit coupling in the valence edge. It and the interface energy are means of the cell's two interfaces. The interface energy is against the bulk semiconductor and the strained contact, whose strain energy is the learned potential's, at the chemical potentials given, which are in the middle of any range that is left free, and against the pure element for any added atoms. That with no reservoir has each cell at the potentials that favour it least, of those that the two crystals allow. A relaxation has settled once its forces are under 0.12 eV/Å and the next step promises under 0.03 eV, or once they are under 0.35 eV/Å and two steps have gained under 0.03 eV.", "check_against_measurements": {"summary": "This method failed its comparison with measurements on such contacts. Against published electron barriers of 13 contacts on GaN and AlN, it was 1.16 eV off (root mean square), though studies of n-type and p-type layers differ by more than that among themselves. Within one study, the difference between two contacts was 1.00 eV off, which is worse than the 0.42 eV of predicting none. AlGaN₂, BN, most compounds and interface energies are unchecked. That comparison came before the search was made to favour stoichiometric faces, and a rerun of most of its cases was still worse than predicting none. The calculated gaps of GaN and AlN are 3.15 and 5.61 eV, against a measured 3.43 (Liu et al., MRS Proceedings) and 6.02 (Physical Review B 82, 075208, 2010). So these values are this method's, and aren't known to be a real contact's.", "properties": {}}, "notes": ["with one cell, the barrier is that of the arrangement found, and another search could give a different one", "every interface is clean and at 0 K; the search lets the outer 3 to 4 Å of each crystal mix, which for a reactive metal can take up most or all of the contact, as that may be only 11 Å thick", "the search is short and can miss the lowest arrangement, and the barriers have no image lowering or band bending", "the k-mesh is shifted to leave out the zone's centre, so states at a band's very edge aren't sampled; a negative barrier means that the Fermi level lies in the band, and its size is rough", "VASP supplied the band edges' small steps from the k-mesh to the true extrema, and the spin–orbit shift", "in choosing the cells, any more or less N than a stoichiometric face has was priced at whichever end of the semiconductor's range of chemical potentials favours it least"], "electron_barrier_eV": 2.91, "hole_barrier_eV": 2.87, "hse06_band_gap_eV": 5.78, "interface_energy_J_per_m2": 2.5, "interface_energy_with_no_reservoir_J_per_m2": 2.5, "values_are": "means over the cells", "cells_without_a_result": 0, "barrier_standard_error_eV": 0.27, "barrier_standard_error_is": "from the 0.27 eV by which such a contact's cells usually scatter", "chemical_potentials_against_the_elements_eV": {"B": -1.32, "N": -1.32, "Zr": -0.38, "Pd": -0.75}, "cells": [{"contact_face": "(001)", "contact_strains_percent": [-3.0, -3.0], "area_angstrom2": 52.2, "formula": "B74N74Pd15Zr30", "electron_barrier_eV": 2.91, "hole_barrier_eV": 2.87, "interface_energy_J_per_m2": 2.5, "rough_electron_barriers_at_the_semiconductors_upper_and_lower_faces_from_the_field_in_its_middle_eV": [3.0, 2.82], "k_mesh": [4, 4, 1], "largest_force_eV_per_angstrom": 0.245, "relaxation_settled": true, "thickest_mixed_layer_angstrom": 0.4, "contact_atoms": 45, "contact_atoms_over_3.6_angstrom_from_the_semiconductors": 29, "structure_from_the_learned_potential": {"lattice_angstrom": [[5.11, 5.11, 0.0], [-5.11, 5.11, 0.0], [1.244, 2.197, 34.282]], "species": ["Pd", "Pd", "Pd", "Pd", "Pd", "Zr", "Zr", "Zr", "Zr", "Zr", "N", "B", "N", "N", "N", "N", "B", "B", "B", "B", "B", "B", "B", "B", "N", "N", "N", "N", "N", "N", "N", "N", "B", "B", "B", "B", "B", "B", "B", "B", "N", "N", "N", "N", "N", "N", "N", "N", "B", "B", "B", "B", "B", "B", "B", "B", "N", "N", "N", "N", "N", "N", "N", "N", "B", "B", "B", "B", "B", "B", "B", "B", "N", "N", "N", "N", "N", "N", "N", "N", "B", "B", "B", "B", "B", "B", "B", "B", "N", "N", "N", "N", "N", "N", "N", "N", "B", "B", "B", "B", "B", "B", "B", "B", "N", "N", "N", "N", "N", "N", "N", "N", "B", "B", "B", "B", "B", "B", "B", "B", "N", "N", "N", "N", "N", "N", "N", "N", "B", "B", "B", "B", "B", "B", "B", "B", "N", "N", "N", "N", "N", "N", "N", "N", "B", "B", "B", "B", "B", "B", "B", "B", "N", "N", "N", "N", "B", "Zr", "Zr", "Zr", "N", "Zr", "Zr", "Pd", "Pd", "Pd", "Pd", "Pd", "Zr", "Zr", "Zr", "Zr", "Zr", "Zr", "Zr", "Zr", "Zr", "Zr", "Pd", "Pd", "Pd", "Pd", "Pd", "Zr", "Zr", "Zr", "Zr", "Zr", "Zr", "Zr", "Zr", "Zr", "Zr"], "cartesian_positions_angstrom": [[-0.978, 2.007, -11.701], [0.047, 4.938, -11.584], [3.11, 4.188, -11.496], [-3.05, 6.13, -11.336], [0.864, 8.557, -11.154], [1.778, 6.23, -9.864], [-1.75, 3.899, -9.726], [1.366, 3.211, -9.562], [-0.285, 0.362, -9.554], [-1.086, 7.2, -9.43], [-0.23, 2.41, -8.551], [0.867, 8.499, -8.539], [2.182, 7.729, -8.442], [1.302, 5.028, -8.178], [-1.308, 5.213, -8.16], [-3.947, 4.875, -8.05], [-0.009, 5.125, -7.322], [-2.56, 5.12, -7.269], [2.512, 5.098, -7.266], [-2.198, 7.692, -7.213], [-0.315, 7.738, -7.19], [-0.019, 2.526, -7.164], [-5.056, 5.092, -7.08], [2.492, 7.671, -7.066], [-0.009, 3.814, -6.362], [2.584, 6.387, -6.343], [2.594, 3.85, -6.346], [-2.56, 6.387, -6.351], [0.011, 6.39, -6.35], [0.008, 1.292, -6.301], [-2.545, 3.829, -6.295], [-0.056, 8.951, -6.236], [1.287, 3.83, -5.437], [-1.271, 6.377, -5.422], [1.248, 6.39, -5.416], [-3.803, 6.405, -5.4], [-1.267, 3.833, -5.383], [-1.275, 1.28, -5.377], [1.261, 8.938, -5.364], [3.814, 3.843, -5.359], [1.279, 5.113, -4.542], [-3.834, 5.116, -4.514], [1.282, 2.566, -4.522], [-1.269, 5.112, -4.518], [1.281, 7.654, -4.512], [-1.29, 7.656, -4.509], [-1.279, 2.556, -4.503], [3.826, 5.12, -4.496], [5.109, 5.117, -3.598], [0.005, 2.554, -3.601], [-2.557, 2.554, -3.594], [-2.555, 5.111, -3.61], [2.555, 2.551, -3.603], [2.551, 5.116, -3.609], [0.008, 5.11, -3.614], [-0.006, 7.66, -3.605], [0.0, 1.278, -2.71], [0.0, 3.832, -2.71], [-2.555, 3.832, -2.71], [-2.555, 6.387, -2.71], [2.555, 3.832, -2.71], [2.555, 6.387, -2.71], [0.0, 6.387, -2.71], [0.0, 8.942, -2.71], [-3.832, 3.832, -1.807], [1.278, 1.278, -1.807], [3.832, 6.387, -1.807], [-1.278, 3.832, -1.807], [-1.278, 6.387, -1.807], [3.832, 3.832, -1.807], [1.278, 3.832, -1.807], [1.278, 6.387, -1.807], [-3.832, 5.11, -0.903], [1.278, 2.555, -0.903], [-1.278, 2.555, -0.903], [-1.278, 5.11, -0.903], [-1.278, 7.665, -0.903], [3.832, 5.11, -0.903], [1.278, 5.11, -0.903], [1.278, 7.665, -0.903], [-2.555, 2.555, 0.0], [-2.555, 5.11, 0.0], [5.11, 5.11, 0.0], [0.0, 2.555, 0.0], [0.0, 5.11, 0.0], [0.0, 7.665, 0.0], [2.555, 2.555, 0.0], [2.555, 5.11, 0.0], [-2.555, 3.832, 0.903], [-2.555, 6.387, 0.903], [0.0, 1.278, 0.903], [0.0, 3.832, 0.903], [0.0, 6.387, 0.903], [0.0, 8.942, 0.903], [2.555, 3.832, 0.903], [2.555, 6.387, 0.903], [3.832, 6.387, 1.807], [-1.278, 3.832, 1.807], [-3.832, 3.832, 1.807], [1.278, 1.278, 1.807], [1.278, 3.832, 1.807], [1.278, 6.387, 1.807], [-1.278, 6.387, 1.807], [3.832, 3.832, 1.807], [-1.278, 2.555, 2.71], [-1.278, 5.11, 2.71], [-3.832, 5.11, 2.71], [1.278, 2.555, 2.71], [1.278, 5.11, 2.71], [1.278, 7.665, 2.71], [-1.278, 7.665, 2.71], [3.832, 5.11, 2.71], [5.116, 5.105, 3.599], [0.005, 2.558, 3.604], [2.548, 7.674, 3.597], [-2.559, 5.105, 3.605], [2.552, 2.556, 3.605], [2.55, 5.103, 3.596], [0.006, 5.107, 3.607], [0.007, 7.668, 3.606], [2.55, 6.391, 4.481], [-2.558, 6.385, 4.501], [0.008, 1.276, 4.502], [0.015, 8.939, 4.511], [0.008, 3.834, 4.508], [-0.003, 6.388, 4.509], [2.539, 3.827, 4.513], [-2.558, 3.832, 4.524], [3.818, 6.383, 5.352], [1.294, 6.398, 5.381], [-1.265, 8.919, 5.385], [-1.293, 6.397, 5.383], [-3.82, 6.383, 5.391], [-1.256, 3.842, 5.398], [1.272, 8.931, 5.435], [1.259, 3.832, 5.424], [3.818, 5.084, 6.248], [-1.28, 2.578, 6.286], [-1.264, 7.652, 6.305], [-3.839, 5.124, 6.325], [-1.265, 5.096, 6.332], [1.266, 2.557, 6.338], [1.28, 5.121, 6.343], [1.295, 7.626, 6.339], [-0.002, 5.532, 7.023], [-0.036, 2.269, 7.093], [-0.049, 0.182, 7.092], [2.612, 5.083, 7.227], [0.008, 7.382, 7.22], [-2.535, 2.569, 7.234], [-2.502, 7.668, 7.253], [-2.578, 5.121, 7.3], [-2.508, 6.406, 8.126], [2.918, 6.405, 8.118], [-2.649, 3.832, 8.12], [2.607, 3.829, 8.127], [-0.591, 1.192, 8.35], [0.361, 9.108, 9.273], [-0.736, 6.148, 9.431], [1.352, 2.294, 9.564], [0.221, 4.214, 9.728], [-1.613, 3.046, 9.767], [2.235, 5.119, 9.781], [-0.528, 0.766, 11.101], [1.21, 7.367, 11.319], [-1.625, 8.184, 11.33], [-2.818, 5.212, 11.371], [0.212, 4.332, 11.836], [0.282, 9.329, 13.234], [-0.784, 6.324, 13.228], [-1.832, 3.155, 13.21], [2.43, 5.264, 13.163], [1.262, 2.137, 13.104], [-0.74, 1.164, 15.388], [-1.818, 8.312, 15.342], [-2.805, 5.267, 15.352], [1.312, 7.27, 15.356], [0.273, 4.221, 15.217], [-1.741, 3.249, 17.126], [2.254, 5.214, 17.14], [1.229, 2.284, 17.181], [0.263, 9.283, 17.059], [-0.701, 6.242, 17.07], [-0.775, 1.147, 18.901], [-1.742, 8.31, 18.887], [-2.836, 5.259, 18.836], [1.268, 7.289, 18.94], [0.248, 4.262, 18.932], [-1.83, 3.248, 20.981], [2.369, 5.207, 21.036], [1.285, 2.178, 20.973], [0.306, 9.353, 21.15], [-0.866, 6.281, 21.09]]}, "structure_relaxed_in_r2scan": {"lattice_angstrom": [[5.11, 5.11, 0.0], [-5.11, 5.11, 0.0], [1.222, 2.24, 34.233]], "species": ["Pd", "Pd", "Pd", "Pd", "Pd", "Zr", "Zr", "Zr", "Zr", "Zr", "N", "B", "N", "N", "N", "N", "B", "B", "B", "B", "B", "B", "B", "B", "N", "N", "N", "N", "N", "N", "N", "N", "B", "B", "B", "B", "B", "B", "B", "B", "N", "N", "N", "N", "N", "N", "N", "N", "B", "B", "B", "B", "B", "B", "B", "B", "N", "N", "N", "N", "N", "N", "N", "N", "B", "B", "B", "B", "B", "B", "B", "B", "N", "N", "N", "N", "N", "N", "N", "N", "B", "B", "B", "B", "B", "B", "B", "B", "N", "N", "N", "N", "N", "N", "N", "N", "B", "B", "B", "B", "B", "B", "B", "B", "N", "N", "N", "N", "N", "N", "N", "N", "B", "B", "B", "B", "B", "B", "B", "B", "N", "N", "N", "N", "N", "N", "N", "N", "B", "B", "B", "B", "B", "B", "B", "B", "N", "N", "N", "N", "N", "N", "N", "N", "B", "B", "B", "B", "B", "B", "B", "B", "N", "N", "N", "N", "B", "Zr", "Zr", "Zr", "N", "Zr", "Zr", "Pd", "Pd", "Pd", "Pd", "Pd", "Zr", "Zr", "Zr", "Zr", "Zr", "Zr", "Zr", "Zr", "Zr", "Zr", "Pd", "Pd", "Pd", "Pd", "Pd", "Zr", "Zr", "Zr", "Zr", "Zr", "Zr", "Zr", "Zr", "Zr", "Zr"], "cartesian_positions_angstrom": [[-0.929, 2.02, -11.758], [0.042, 4.968, -11.609], [3.157, 4.122, -11.453], [-3.031, 6.152, -11.405], [0.864, 8.547, -11.123], [1.797, 6.222, -9.863], [-1.763, 3.885, -9.764], [1.369, 3.203, -9.558], [-0.185, 0.385, -9.63], [-1.047, 7.098, -9.368], [-0.205, 2.402, -8.561], [0.936, 8.47, -8.563], [2.258, 7.728, -8.45], [1.349, 5.036, -8.16], [-1.306, 5.174, -8.16], [-3.961, 4.86, -8.062], [0.008, 5.11, -7.33], [-2.576, 5.108, -7.282], [2.568, 5.085, -7.244], [-2.257, 7.684, -7.237], [-0.272, 7.737, -7.184], [-0.001, 2.52, -7.175], [-5.151, 5.081, -7.125], [2.527, 7.66, -7.076], [-0.002, 3.81, -6.363], [2.595, 6.38, -6.332], [2.59, 3.834, -6.33], [-2.566, 6.384, -6.357], [0.006, 6.396, -6.359], [0.007, 1.274, -6.307], [-2.548, 3.821, -6.298], [-0.053, 8.945, -6.247], [1.288, 3.832, -5.448], [-1.281, 6.368, -5.441], [1.258, 6.387, -5.44], [-3.81, 6.393, -5.424], [-1.266, 3.833, -5.41], [-1.264, 1.278, -5.385], [1.262, 8.938, -5.39], [3.815, 3.839, -5.373], [1.277, 5.114, -4.532], [-3.83, 5.11, -4.512], [1.286, 2.559, -4.529], [-1.271, 5.106, -4.517], [1.276, 7.653, -4.516], [-1.287, 7.652, -4.507], [-1.272, 2.557, -4.507], [3.828, 5.116, -4.488], [5.112, 5.115, -3.602], [0.01, 2.557, -3.614], [-2.557, 2.554, -3.608], [-2.554, 5.11, -3.613], [2.554, 2.551, -3.612], [2.551, 5.114, -3.608], [0.002, 5.109, -3.618], [-0.004, 7.658, -3.612], [0.0, 1.278, -2.71], [0.0, 3.832, -2.71], [-2.555, 3.832, -2.71], [-2.555, 6.387, -2.71], [2.555, 3.832, -2.71], [2.555, 6.387, -2.71], [0.0, 6.387, -2.71], [0.0, 8.942, -2.71], [-3.832, 3.832, -1.807], [1.278, 1.278, -1.807], [3.832, 6.387, -1.807], [-1.278, 3.832, -1.807], [-1.278, 6.387, -1.807], [3.832, 3.832, -1.807], [1.278, 3.832, -1.807], [1.278, 6.387, -1.807], [-3.832, 5.11, -0.903], [1.278, 2.555, -0.903], [-1.278, 2.555, -0.903], [-1.278, 5.11, -0.903], [-1.278, 7.665, -0.903], [3.832, 5.11, -0.903], [1.278, 5.11, -0.903], [1.278, 7.665, -0.903], [-2.555, 2.555, 0.0], [-2.555, 5.11, 0.0], [5.11, 5.11, 0.0], [0.0, 2.555, 0.0], [0.0, 5.11, 0.0], [0.0, 7.665, 0.0], [2.555, 2.555, 0.0], [2.555, 5.11, 0.0], [-2.555, 3.832, 0.903], [-2.555, 6.387, 0.903], [0.0, 1.278, 0.903], [0.0, 3.832, 0.903], [0.0, 6.387, 0.903], [0.0, 8.942, 0.903], [2.555, 3.832, 0.903], [2.555, 6.387, 0.903], [3.832, 6.387, 1.807], [-1.278, 3.832, 1.807], [-3.832, 3.832, 1.807], [1.278, 1.278, 1.807], [1.278, 3.832, 1.807], [1.278, 6.387, 1.807], [-1.278, 6.387, 1.807], [3.832, 3.832, 1.807], [-1.278, 2.555, 2.71], [-1.278, 5.11, 2.71], [-3.832, 5.11, 2.71], [1.278, 2.555, 2.71], [1.278, 5.11, 2.71], [1.278, 7.665, 2.71], [-1.278, 7.665, 2.71], [3.832, 5.11, 2.71], [5.113, 5.106, 3.612], [0.002, 2.555, 3.612], [2.553, 7.669, 3.611], [-2.556, 5.106, 3.615], [2.551, 2.557, 3.612], [2.551, 5.102, 3.61], [0.003, 5.111, 3.613], [0.004, 7.664, 3.613], [2.547, 6.386, 4.498], [-2.557, 6.387, 4.508], [0.001, 1.276, 4.507], [0.008, 8.935, 4.515], [0.006, 3.838, 4.517], [0.005, 6.388, 4.514], [2.548, 3.824, 4.522], [-2.55, 3.834, 4.526], [3.814, 6.382, 5.38], [1.294, 6.405, 5.41], [-1.267, 8.923, 5.412], [-1.289, 6.402, 5.405], [-3.824, 6.382, 5.41], [-1.259, 3.841, 5.422], [1.277, 8.939, 5.445], [1.263, 3.825, 5.441], [3.82, 5.091, 6.259], [-1.276, 2.571, 6.294], [-1.266, 7.659, 6.315], [-3.84, 5.126, 6.322], [-1.263, 5.108, 6.333], [1.263, 2.546, 6.346], [1.276, 5.124, 6.349], [1.286, 7.64, 6.352], [-0.001, 5.464, 7.064], [-0.036, 2.27, 7.121], [-0.038, 0.136, 7.133], [2.61, 5.081, 7.235], [-0.0, 7.476, 7.249], [-2.53, 2.58, 7.254], [-2.515, 7.673, 7.266], [-2.581, 5.128, 7.305], [-2.532, 6.414, 8.133], [2.915, 6.411, 8.131], [-2.622, 3.843, 8.133], [2.579, 3.837, 8.135], [-0.587, 1.208, 8.365], [0.435, 9.137, 9.306], [-0.726, 6.161, 9.36], [1.371, 2.32, 9.581], [0.237, 4.263, 9.747], [-1.598, 3.071, 9.794], [2.256, 5.151, 9.763], [-0.516, 0.784, 11.045], [1.234, 7.338, 11.412], [-1.57, 8.198, 11.34], [-2.761, 5.226, 11.465], [0.206, 4.361, 11.824], [0.299, 9.385, 13.23], [-0.783, 6.349, 13.26], [-1.805, 3.181, 13.23], [2.433, 5.279, 13.15], [1.27, 2.191, 13.116], [-0.715, 1.215, 15.389], [-1.807, 8.363, 15.335], [-2.798, 5.294, 15.322], [1.321, 7.299, 15.336], [0.298, 4.255, 15.216], [-1.75, 3.244, 17.121], [2.291, 5.282, 17.156], [1.281, 2.296, 17.194], [0.264, 9.321, 17.026], [-0.71, 6.299, 17.024], [-0.758, 1.175, 18.887], [-1.733, 8.358, 18.881], [-2.817, 5.285, 18.785], [1.27, 7.339, 18.931], [0.259, 4.301, 18.902], [-1.801, 3.281, 20.951], [2.358, 5.279, 20.996], [1.3, 2.197, 20.925], [0.322, 9.398, 21.111], [-0.856, 6.323, 21.024]]}}], "run_times": ["structure search with the learned potential PET-MAD (193 atoms): 1,123 s on 16 vCPUs (AMD EPYC).", "r²SCAN relaxation in our DFT code (193 atoms): 606 s on 16 vCPUs (AMD EPYC).", "r²SCAN single point in our DFT code (193 atoms): 1,312 s on 16 vCPUs (Intel Xeon)."]}